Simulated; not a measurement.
{"formula": "Nb14IrPt", "space_group": "Cmmm", "property": "relaxed structure and formation energy", "method": {"name": "r²SCAN", "program": "dft", "known_error": "On alloys and other crystals with few anions or none in our tests, it missed measured formation enthalpies by 0.05 eV per atom and volumes by 1.5% on average. Its competing phases and elements may have used any of our builds. Put on one zero, their energies agreed within 0.13 meV per atom in nine of ten, but about one magnetic run in fifty ended in another state."}, "notes": ["A learned potential took the relaxation's first steps, and DFT finished it. No distortion of lower symmetry was looked for, except any that an order of spins or orbitals brings, so the crystal may be unstable against one.", "The values with spin–orbit coupling rest on a further run, with no atom moved. All the others leave it out.", "The hull is built from a list of measured and predicted phases of these elements, in the same method. Most of those were relaxed by a learned potential and then loosely by DFT, which in a few left the potential's cell as it was.", "In our tests the cohesive energies of 22 transition metals missed by 0.4 eV per atom on average, and a compound carries its elements' errors in proportion.", "The states at the Fermi level are averaged over about 0.1 eV.", "A label such as Nb1 counts that element's sites, in the structure's order.", "The formation energy is relative to bcc Nb, fcc Ir and fcc Pt.", "Our list of phases has no other structure of this formula, so none was compared."], "structure": {"cell": {"a": 6.626, "b": 9.27, "c": 9.112}, "sites": [["Nb", "2a", 0, 0, 0], ["Nb", "2b", 0.5, 0, 0], ["Nb", "4e", 0.25, 0.25, 0], ["Nb", "4f", 0.25, 0.25, 0.5], ["Nb", "8n", 0, 0.249, 0.2557], ["Nb", "8o", 0.2538, 0, 0.2553], ["Ir", "2c", 0.5, 0, 0.5], ["Pt", "2d", 0, 0, 0.5]], "relaxed_in": "r²SCAN", "before_relaxation": {"source": "a calculated one from the Alexandria database", "space_group": "Cmmm", "cell": {"a": 6.652, "b": 9.319, "c": 9.171}, "sites": [["Nb", "2a", 0, 0, 0], ["Nb", "2b", 0.5, 0, 0], ["Nb", "4e", 0.25, 0.25, 0], ["Nb", "4f", 0.25, 0.25, 0.5], ["Nb", "8n", 0, 0.249, 0.2554], ["Nb", "8o", 0.2539, 0, 0.2554], ["Ir", "2c", 0.5, 0, 0.5], ["Pt", "2d", 0, 0, 0.5]]}}, "values": {"formation_energy_eV_per_atom": -0.206, "energy_above_hull_meV_per_atom": 43, "cohesive_energy_eV_per_atom": 6.63, "band_gap_eV": 0.0, "states_at_fermi_level_per_eV_per_atom": 0.83, "unenhanced_sommerfeld_coefficient_mJ_per_K2_per_mol_of_atoms": 1.95, "density_g_per_cm3": 10.02, "volume_Å3_per_atom": 17.49, "magnetic_order": "none", "formation_energy_with_spin_orbit_eV_per_atom": -0.209, "band_gap_with_spin_orbit_eV": 0.0, "states_at_fermi_level_with_spin_orbit_per_eV_per_atom": 0.82, "dimensions_of_bonding": 3, "is_polar": false, "nearest_neighbours_Å": {"Nb–Ir": 2.76, "Nb–Nb": 2.77, "Nb–Pt": 2.79}, "neighbours": {"Nb1, Nb2 and Nb3": "14 Nb (8 at 2.84 to 2.87 and 6 at 3.28 to 3.31 Å)", "Nb4": "10 Nb (4 at 2.77, 4 at 3.22 and 2 at 3.31 Å), 2 Ir at 2.85 Å and 2 Pt at 2.85 Å", "Nb5": "12 Nb (8 at 2.77 to 2.86 and 4 at 3.28 to 3.31 Å), 1 Pt at 3.21 Å and 1 Ir at 3.22 Å", "Nb6": "1 Ir at 2.76 Å, 1 Pt at 2.79 Å and 12 Nb (6 at 2.84 to 2.87 and 6 at 3.22 to 3.36 Å)", "Ir": "12 Nb (4 at 2.76, 4 at 2.85 and 4 at 3.22 Å)", "Pt": "12 Nb (4 at 2.79, 4 at 2.85 and 4 at 3.21 Å)"}, "shortest_distances_of_other_pairs_Å": {"Ir–Pt": 3.31}, "lowest_mixture_of_other_formulas": [{"formula": "Nb7Pt", "space_group": "F4_132", "share_of_atoms": 0.5, "formation_energy_eV_per_atom": -0.252, "structure_is_from": "our own calculations"}, {"formula": "Nb15Ir", "space_group": "Pm-3m", "share_of_atoms": 0.333, "formation_energy_eV_per_atom": -0.126, "structure_is_from": "our own calculations"}, {"formula": "Nb3Ir", "space_group": "Pm-3n", "share_of_atoms": 0.167, "formation_energy_eV_per_atom": -0.487, "structure_is_from": "the Materials Project"}], "energy_above_that_mixture_meV_per_atom": 43}, "notes_on_the_results": {"notes": ["No lower state came from starting with parallel or opposed spins."]}, "run_times": {"relaxation_and_ground_state": ["The learned potential PET-MAD, first guess at the structure, which DFT may not use (16 atoms): 14 s on 4 vCPUs (Intel Xeon).", "r²SCAN single point, 4 runs (16 atoms): from 18 s (144 k-points, light settings) to 22 s (32 k-points, spin-polarised) on 4 vCPUs (Intel Xeon), summing to 76 s.", "r²SCAN single point, 18 runs: from 7 s (16 atoms, 144 k-points, spin-polarised, light settings) to 41 s (32 atoms, 72 k-points, spin-polarised, light settings) on 16 vCPUs, summing to 5.7 min.", "r²SCAN relaxation (16 atoms, 144 k-points, 6 steps): 23 s on 16 vCPUs (Intel Xeon).", "r²SCAN single point with band energies (16 atoms, 144 k-points, bands at 140 k-points): 11 s on 16 vCPUs (AMD EPYC).", "r²SCAN single point with density of states (16 atoms, 108 k-points, 864-point k-mesh for the density of states): 10 s on 16 vCPUs (AMD EPYC).", "r²SCAN+SOC single point with density of states (16 atoms, 108 k-points, 864-point k-mesh for the density of states): 42 s on 16 vCPUs (AMD EPYC).", "Together these used 2.0 vCPU-hours."]}}